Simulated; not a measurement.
{"formula": "Ta2MoO6", "space_group": "C2/m", "property": "surface energy and band edges", "of": {"face": "(1 1 0)", "termination": "O, with O at 0.49 Å and Ta at 0.61 Å beneath it as cut"}, "method": {"name": "r²SCAN on a slab, with HSE06 for the band edges that are marked so", "program": "dft", "known_error": "Magnets with a gap are untested, and on ten faces of other crystals ionisation energies were on average 0.8 eV too low in r²SCAN and 0.4 eV off in HSE06, and up to 1.7 and 1.1 too low."}, "notes": ["The slab was started in the crystal's magnetic order, and no other was tried at the face.", "The moments are sizes, for each element's outermost atoms, however deep those lie. Each is within a sphere whose radius is about 0.4 of its atom's shortest bond, so a change in that bond at the face changes the value by that alone.", "The cut breaks 6.0 Mo–O (2.17 Å), 6.0 Ta–O (2.03 Å) and 3.0 Ta–Ta (2.64 Å) bonds per nm², for the two new faces together.", "The slab's atoms weren't shaken in DFT, so any distortion that orders the orbitals at the face may have been missed. In our tests with a U on six faces whose ions have a choice of orbitals, shaking lowered two surface energies, by 12 and 23%.", "The slab is bare and stoichiometric. A learned potential (PET-OMat) chose its cut and starting positions, from which r²SCAN relaxed it, with its middle held. A reconstruction may have been missed.", "The values leave out spin–orbit coupling.", "The remaining notes are on the crystal's structure and ground state.", "r²SCAN can choose the wrong magnetic order, or give one to a crystal that really has none."], "caution": "Some of these results are doubtful; see the notes after them.", "values": {"surface_energy_J_per_m2": 1.04, "ionisation_energy_eV": 4.11, "electron_affinity_eV": 3.64, "ionisation_energy_hse06_eV": 4.47, "electron_affinity_hse06_eV": 3.3, "gap_at_face_eV": 0.47, "tensile_surface_stress_averaged_over_directions_N_per_m": -0.1, "outer_atoms_move_out_from_slab_middle_A": {"O": -0.04}, "moment_within_spheres_of_topmost_atoms_μB": {"Mo": 2.0}, "their_moment_within_spheres_in_the_crystal_μB": {"Mo": 1.6}}, "structure": {"cell": {"a": 10.368, "b": 8.918, "c": 5.198, "beta": 118.56}, "sites": [["Ta", "4g", 0, 0.1481, 0], ["Ta", "4h", 0, 0.33, 0.5], ["Mo", "4i", 0.2587, 0, 0.7595], ["O", "4i", 0.1298, 0, 0.3124], ["O", "4i", 0.3835, 0, 0.2398], ["O", "8j", 0.1155, 0.3266, 0.2903], ["O", "8j", 0.1197, 0.1724, 0.792]], "relaxed_in": "r²SCAN", "starting_structure": "a calculated one from the Alexandria database", "slab": {"atoms": 108, "thickness_A": 19.1, "surface_cell": {"a": 6.84, "b": 10.16, "gamma": 72.4}}}, "ground_state": {"method": "r²SCAN", "program": "dft", "energy_above_hull_meV_per_atom": 180, "magnetic_order": "antiferromagnetic"}, "notes_on_the_results": {"notes": ["In r²SCAN+U (U = 2.7 eV on Mo) the crystal has a gap of 0.25 eV. Here it's relaxed and cut without the U, which our slabs keep only for closed shells, or for magnets with a clear gap. The slab's d or f electrons may still have settled in other orbitals than the crystal's, which isn't checked directly.", "Another cut of this face gives 1.11 J/m².", "The remaining notes are on the crystal's structure and ground state.", "The crystal's relaxation began in space group P-31m with 9 atoms in the primitive cell, and didn't keep that symmetry.", "Another structure of this formula, one built by analogy with a form of CrTa₂O₆, in space group P4_2/mnm, lies 93 meV per atom below the crystal.", "The pattern of the opposed spins is in doubt, since the order that was lowest in rougher runs seems to lack a change of structure by which the ground state gained.", "Without a U, the gap in r²SCAN of a compound with moments on an open d shell can be several times too narrow."]}, "run_times": {"this_property": ["The learned potential PET-OMat, first guess at the structure, which DFT may not use (36 atoms): 13 s on 4 vCPUs (AMD EPYC).", "The learned potential PET-OMat, screening and relaxations of candidate slabs, 5 runs: from 9 s (at most 96 atoms) to 16 min (at most 200 atoms, 11 faces) on 16 vCPUs (AMD EPYC), summing to 30 min.", "r²SCAN relaxation in a fixed cell, 12 runs (spin-polarised, cell with vacuum): from 2.5 min (108 atoms, 9 k-points, 9 steps) to 30 min (216 atoms, 6 k-points, 23 steps) on 16 vCPUs (AMD EPYC), summing to 95 min.", "r²SCAN single point, 19 runs (spin-polarised): from 27 s (36 atoms, 72 k-points) to 16 min (216 atoms, 6 k-points, cell with vacuum) on 16 vCPUs, summing to 53 min.", "r²SCAN single point with band energies, 8 runs (spin-polarised): from 11 s (36 atoms, 18 k-points, bands at 1 k-point) to 13 min (216 atoms, 6 k-points, bands at 14 k-points, cell with vacuum) on 16 vCPUs, summing to 51 min.", "HSE06 single point with band energies (36 atoms, 18 k-points, bands at 3 k-points, spin-polarised): 81 s on 16 vCPUs (AMD EPYC).", "HSE06 single point, 4 runs (spin-polarised, cell with vacuum): from 5.9 min (72 atoms, 6 k-points) to 12 min (108 atoms, 4 k-points) on 16 vCPUs (AMD EPYC), summing to 36 min.", "Together these used 71 vCPU-hours.", "These runs were for 6 cuts of its faces together."]}}